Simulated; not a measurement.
{"formula": "K2S", "space_group": "P6_3/mmc", "property": "band gap", "method": {"name": "HSE06, without phonons or spin–orbit coupling, but for the values that name the coupling", "program": "dft", "known_error": "In our tests on 150 semiconductors to which it gave 1 to 4 eV, HSE06 missed the measured gap by 0.3 eV on average, and was up to about 1 eV too narrow in ionic ones."}, "notes": ["The remaining notes are on the crystal's structure and ground state.", "A real form can lie above another if it is made at high pressure or temperature. DFT can also misrank two forms, as r²SCAN puts rutile above anatase, and hcp Co above bcc."], "structure": {"cell": {"a": 5.24, "c": 6.962}, "sites": [["K", "2a", 0, 0, 0], ["K", "2c", "1/3", "2/3", 0.25], ["S", "2d", "1/3", "2/3", 0.75]], "relaxed_in": "r²SCAN+rVV10", "starting_structure": "a calculated one from the Materials Project"}, "values": {"band_gap_eV": 3.24, "gap_type": "direct", "valence_top_at": "Γ", "conduction_bottom_at": "Γ", "least_direct_gap_eV": 3.24, "band_gap_with_spin_orbit_eV": 3.24}, "ground_state": {"method": "r²SCAN+rVV10", "program": "dft", "energy_above_hull_meV_per_atom": 41, "band_gap_eV": 2.84, "magnetic_order": "none"}, "notes_on_the_results": {"notes": ["Spin–orbit coupling doesn't change the gap in r²SCAN on this structure, and so is taken not to change HSE06's.", "The remaining notes are on the crystal's structure and ground state.", "The crystal lies 41 meV per atom above another structure of this formula, a measured one (COD 1011375) in space group Fm-3m."]}, "run_times": {"this_property": ["HSE06 single point with band energies (6 atoms, 100 k-points, bands at 2 k-points): 13 s on 16 vCPUs (AMD EPYC).", "r²SCAN single point, 2 runs (6 atoms): 7 s (100 k-points) and 7 s (294 k-points) on 4 vCPUs (AMD EPYC).", "r²SCAN single point with band energies, 2 runs (6 atoms, 100 k-points): 7 s (bands at 3 k-points) and 12 s (bands at 48 k-points) on 4 vCPUs (AMD EPYC).", "r²SCAN+SOC single point with band energies (6 atoms, 100 k-points, with a search for the band edges over many further k-points): 6 s on 16 vCPUs (AMD EPYC).", "Together these used 7.3 vCPU-minutes.", "Of these, the runs added for a study of the band edges with spin–orbit coupling (methods run: r²SCAN, r²SCAN+SOC) used 3.8 vCPU-minutes.", "A calculation may also rest on runs that weren't added for it."]}}